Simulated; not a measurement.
{"series": "Ions by the loss of X from Ga(SiMe3)X2, in the gas", "what_changes": "the ligand X", "about": "These values are gathered from the members' own records, and the series may have further members that aren't given here. A pair of members is compared in the methods that have both. The methods disagree on it if two put it in opposite orders, each by more than any stated margin, and it's otherwise too close to tell if one is within that margin. Signs are counted likewise. A percentage is null where the mean size is within the margin. Agreement between methods doesn't show that they're right.", "quantities": [{"quantity": "the threshold at 0 K of dissociative attachment, with the electron on what is lost, in eV", "methods_and_checks": ["A threshold is the least energy that an electron has to bring for the parts at rest, with no barrier or resonance calculated, and a negative one means that the step gives out energy. Single points in PySCF, in a triple-zeta basis with diffuse functions (quadruple zeta for CCSD(T)), on ωB97X-D3(BJ) structures, with a shared spin–orbit shift and, unless the value is vertical, zero-point energy. A member may never have been made. Each ion has the lowest form that any start reached. Other isomers weren't searched for, and may lie lower. Thresholds of attachment aren't checked against measurements."], "members": [{"member": "e⁻ + GaH2(SiMe3) → GaH(SiMe3) + H⁻ (X = H)", "ωB97M-V": 2.53, "PBE0-D3(BJ)": 2.57, "r²SCAN-D4": 2.52, "B2GP-PLYP-D3(BJ)": 2.71, "CCSD(T)": 2.6}, {"member": "e⁻ + GaMe2(SiMe3) → GaMe(SiMe3) + CH3⁻ (X = Me)", "ωB97M-V": 3.07, "PBE0-D3(BJ)": 3.08, "r²SCAN-D4": 2.99, "B2GP-PLYP-D3(BJ)": 3.1, "CCSD(T)": 3.09}, {"member": "e⁻ + Ga(SiMe3)Cl2 → Ga(SiMe3)Cl + Cl⁻ (X = Cl)", "ωB97M-V": 0.74, "PBE0-D3(BJ)": 0.75, "r²SCAN-D4": 0.73, "B2GP-PLYP-D3(BJ)": 0.8, "CCSD(T)": 0.83}], "agreement": {"margin": 0.05, "all methods": {"on_each_member's_sign": {"agree": 3, "disagree": 0}, "on_each_pair's_order": {"agree": 3, "disagree": 0}}, "PBE0-D3(BJ) against ωB97M-V": {"on_each_member's_sign": {"agree": 3, "disagree": 0}, "on_each_pair's_order": {"agree": 3, "disagree": 0}, "mean_difference": 0.02, "mean_absolute_difference_as_percent_of_the_mean_size": 0.9, "mean_absolute_difference_in_changes_between_members_as_percent_of_their_mean_size": 1.3}, "r²SCAN-D4 against ωB97M-V": {"on_each_member's_sign": {"agree": 3, "disagree": 0}, "on_each_pair's_order": {"agree": 3, "disagree": 0}, "mean_difference": -0.0333, "mean_absolute_difference_as_percent_of_the_mean_size": 1.6, "mean_absolute_difference_in_changes_between_members_as_percent_of_their_mean_size": 3.0}, "B2GP-PLYP-D3(BJ) against ωB97M-V": {"on_each_member's_sign": {"agree": 3, "disagree": 0}, "on_each_pair's_order": {"agree": 3, "disagree": 0}, "mean_difference": 0.09, "mean_absolute_difference_as_percent_of_the_mean_size": 4.3, "mean_absolute_difference_in_changes_between_members_as_percent_of_their_mean_size": 6.4}, "CCSD(T) against ωB97M-V": {"on_each_member's_sign": {"agree": 3, "disagree": 0}, "on_each_pair's_order": {"agree": 3, "disagree": 0}, "mean_difference": 0.06, "mean_absolute_difference_as_percent_of_the_mean_size": 2.8, "mean_absolute_difference_in_changes_between_members_as_percent_of_their_mean_size": 3.0}}}, {"quantity": "the threshold at 0 K of dissociative ionisation, in eV", "methods_and_checks": ["A threshold is the least energy that an electron has to bring for the parts at rest, with no barrier or resonance calculated, and a negative one means that the step gives out energy. Single points in PySCF, in a triple-zeta basis with diffuse functions (quadruple zeta for CCSD(T)), on ωB97X-D3(BJ) structures, with a shared spin–orbit shift and, unless the value is vertical, zero-point energy. A member may never have been made. Each ion has the lowest form that any start reached. Other isomers weren't searched for, and may lie lower. The check that follows covers only the members that are marked as within it. On 16 measured thresholds of dissociative ionisation (of halomethanes, three hydrides and three carbonyls), ωB97M-V is off by a mean of 0.25 eV (2.1%), which passes the limit of 3% that was set beforehand, as do its trends."], "members": [{"member": "e⁻ + GaH2(SiMe3) → GaH(SiMe3)⁺ + H + 2 e⁻ (X = H)", "ωB97M-V": 9.1, "PBE0-D3(BJ)": 9.02, "r²SCAN-D4": 9.17, "B2GP-PLYP-D3(BJ)": 9.03, "CCSD(T)": 9.22}, {"member": "e⁻ + GaMe2(SiMe3) → GaMe(SiMe3)⁺ + CH3 + 2 e⁻ (X = Me)", "ωB97M-V": 8.53, "PBE0-D3(BJ)": 8.45, "r²SCAN-D4": 8.41, "B2GP-PLYP-D3(BJ)": 8.47, "CCSD(T)": 8.65}, {"member": "e⁻ + Ga(SiMe3)Cl2 → Ga(SiMe3)Cl⁺ (rearranged) + Cl + 2 e⁻ (X = Cl)", "note": "Ga(SiMe3)Cl⁺ has 1 stretched or broken Ga–Si bond (3.60 Å) and 1 new Si–Cl contact at a bonding distance (2.19 Å). So this value isn't comparable with an intact ion's.", "ωB97M-V": 9.59, "PBE0-D3(BJ)": 9.75, "r²SCAN-D4": 9.96, "B2GP-PLYP-D3(BJ)": 9.69, "CCSD(T)": 9.75}], "agreement": {"margin": 0.05, "all methods": {"on_each_member's_sign": {"agree": 3, "disagree": 0}, "on_each_pair's_order": {"agree": 3, "disagree": 0}}, "PBE0-D3(BJ) against ωB97M-V": {"on_each_member's_sign": {"agree": 3, "disagree": 0}, "on_each_pair's_order": {"agree": 3, "disagree": 0}, "mean_difference": 0.0, "mean_absolute_difference_as_percent_of_the_mean_size": 1.2, "mean_absolute_difference_in_changes_between_members_as_percent_of_their_mean_size": 22.6}, "r²SCAN-D4 against ωB97M-V": {"on_each_member's_sign": {"agree": 3, "disagree": 0}, "on_each_pair's_order": {"agree": 3, "disagree": 0}, "mean_difference": 0.107, "mean_absolute_difference_as_percent_of_the_mean_size": 2.1, "mean_absolute_difference_in_changes_between_members_as_percent_of_their_mean_size": 46.2}, "B2GP-PLYP-D3(BJ) against ωB97M-V": {"on_each_member's_sign": {"agree": 3, "disagree": 0}, "on_each_pair's_order": {"agree": 3, "disagree": 0}, "mean_difference": -0.01, "mean_absolute_difference_as_percent_of_the_mean_size": 0.8, "mean_absolute_difference_in_changes_between_members_as_percent_of_their_mean_size": 16.0}, "CCSD(T) against ωB97M-V": {"on_each_member's_sign": {"agree": 3, "disagree": 0}, "on_each_pair's_order": {"agree": 3, "disagree": 0}, "mean_difference": 0.133, "mean_absolute_difference_as_percent_of_the_mean_size": 1.5, "mean_absolute_difference_in_changes_between_members_as_percent_of_their_mean_size": 3.8}}}, {"quantity": "the threshold at 0 K of dissociative attachment, with the electron on what remains, in eV", "methods_and_checks": ["A threshold is the least energy that an electron has to bring for the parts at rest, with no barrier or resonance calculated, and a negative one means that the step gives out energy. Single points in PySCF, in a triple-zeta basis with diffuse functions (quadruple zeta for CCSD(T)), on ωB97X-D3(BJ) structures, with a shared spin–orbit shift and, unless the value is vertical, zero-point energy. A member may never have been made. Each ion has the lowest form that any start reached. Other isomers weren't searched for, and may lie lower. Thresholds of attachment aren't checked against measurements."], "members": [{"member": "e⁻ + GaH2(SiMe3) → GaH(SiMe3)⁻ + H (X = H)", "ωB97M-V": 2.04, "PBE0-D3(BJ)": 1.99, "r²SCAN-D4": 2.04, "B2GP-PLYP-D3(BJ)": 2.06, "CCSD(T)": 2.0}, {"member": "e⁻ + GaMe2(SiMe3) → GaMe(SiMe3)⁻ + CH3 (X = Me)", "ωB97M-V": 2.02, "PBE0-D3(BJ)": 2.02, "r²SCAN-D4": 1.88, "B2GP-PLYP-D3(BJ)": 2.02, "CCSD(T)": 1.96}, {"member": "e⁻ + Ga(SiMe3)Cl2 → Ga(SiMe3)Cl⁻ + Cl (X = Cl)", "ωB97M-V": 2.57, "PBE0-D3(BJ)": 2.64, "r²SCAN-D4": 2.72, "B2GP-PLYP-D3(BJ)": 2.63, "CCSD(T)": 2.53}], "agreement": {"margin": 0.05, "all methods": {"on_each_member's_sign": {"agree": 3, "disagree": 0}, "on_each_pair's_order": {"agree": 2, "disagree": 0, "too_close_to_tell": 1}}, "PBE0-D3(BJ) against ωB97M-V": {"on_each_member's_sign": {"agree": 3, "disagree": 0}, "on_each_pair's_order": {"agree": 2, "disagree": 0, "too_close_to_tell": 1}, "mean_difference": 0.00667, "mean_absolute_difference_as_percent_of_the_mean_size": 1.8, "mean_absolute_difference_in_changes_between_members_as_percent_of_their_mean_size": 21.8}, "r²SCAN-D4 against ωB97M-V": {"on_each_member's_sign": {"agree": 3, "disagree": 0}, "on_each_pair's_order": {"agree": 2, "disagree": 0, "too_close_to_tell": 1}, "mean_difference": 0.00333, "mean_absolute_difference_as_percent_of_the_mean_size": 4.4, "mean_absolute_difference_in_changes_between_members_as_percent_of_their_mean_size": 52.7}, "B2GP-PLYP-D3(BJ) against ωB97M-V": {"on_each_member's_sign": {"agree": 3, "disagree": 0}, "on_each_pair's_order": {"agree": 2, "disagree": 0, "too_close_to_tell": 1}, "mean_difference": 0.0267, "mean_absolute_difference_as_percent_of_the_mean_size": 1.2, "mean_absolute_difference_in_changes_between_members_as_percent_of_their_mean_size": 10.9}, "CCSD(T) against ωB97M-V": {"on_each_member's_sign": {"agree": 3, "disagree": 0}, "on_each_pair's_order": {"agree": 2, "disagree": 0, "too_close_to_tell": 1}, "mean_difference": -0.0467, "mean_absolute_difference_as_percent_of_the_mean_size": 2.1, "mean_absolute_difference_in_changes_between_members_as_percent_of_their_mean_size": 3.6}}}]}